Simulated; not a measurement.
{"formula": "YNiAl", "space_group": "P-62m", "property": "relaxed structure and ground state", "method": {"name": "LAK", "program": "VASP 6.6.1", "in_general": "The crystal is relaxed with density functional theory in VASP, a plane-wave PAW code, using LAK, a meta-GGA functional, with spin. DFT starts from a learned potential's guess (PET-MAD or PET-OMat) where that lies near the starting structure, and from the starting structure too where the guess goes far. A few collinear magnetic orders are tried wherever a moment survives, and the relaxation keeps the starting symmetry unless such an order lowers it. All this is at 0 K, for perfectly ordered crystals, without zero-point energy, spin–orbit coupling, a Hubbard U or long-range dispersion forces. VASP gives the energies, forces and stresses, and our own optimiser moves the atoms and the cell, with the stress corrected for the finite cutoff."}, "values": {"volume_Å3_per_atom": 18.66, "density_g_per_cm3": 5.18, "formation_energy_eV_per_atom": -0.516, "band_gap_eV": 0.0, "magnetic_order": "none"}, "structure": {"cell": {"a": 6.991, "c": 3.968}, "sites": [["Y", "3f", 0.4163, 0, 0], ["Ni", "1a", 0, 0, 0], ["Ni", "2d", "1/3", "2/3", 0.5], ["Al", "3g", 0.7683, 0, 0.5]], "relaxed_in": "LAK", "starting_structure": "a calculated one from the Materials Project", "before_relaxation": {"space_group": "P-62m", "cell": {"a": 6.938, "c": 3.888}, "sites": [["Y", "3f", 0.417, 0, 0], ["Ni", "1a", 0, 0, 0], ["Ni", "2d", "1/3", "2/3", 0.5], ["Al", "3g", 0.7675, 0, 0.5]]}}, "notes_on_the_results": {"notes": ["Relaxed YNiAl: space group P-62m, 9 atoms in the primitive cell, 18.66 Å³ per atom, 5.18 g/cm³", "Neighbours: Y has 5 Ni (4 at 2.89 and 1 at 2.91 Å), 6 Al (2 at 3.16 and 4 at 3.21 Å) and 4 Y at 3.64 Å. Ni1 has 6 Al at 2.56 Å and 3 Y at 2.91 Å. Ni2 has 3 Al at 2.76 Å and 6 Y at 2.89 Å. Al has 4 Ni (2 at 2.56 and 2 at 2.76 Å), 2 Al at 2.81 Å and 6 Y (2 at 3.16 and 4 at 3.21 Å). The shortest Ni–Ni distance is 3.97 Å.", "Formation energy: −0.516 eV per atom, from hcp Y (space group P6_3/mmc, ferromagnetic in LAK, unlike the real metal), ferromagnetic fcc Ni (space group Fm-3m) and fcc Al (space group Fm-3m).", "Magnetism: no moments. No lower state came from starting with parallel or opposed spins.", "Band gap (LAK): none, so it is a metal. The density of states at the Fermi level, averaged over about 0.1 eV, is 0.75 per eV per atom."]}, "run_times": {"this_calculation": ["VASP, LAK single point, 8 runs (9 atoms): from 4.0 min (45 k-points, spin-polarised, light settings) to 46 min (200 k-points, spin-polarised, light settings) on 4 vCPUs (AMD EPYC), summing to 2.2 h.", "VASP, LAK single point, 2 runs (spin-polarised, light settings): 9.9 min (9 atoms, 200 k-points) and 46 min (18 atoms, 100 k-points) on 16 vCPUs (Intel Xeon).", "The learned potential PET-OMat, finite-difference Hessian to precondition DFT's relaxation, 4 runs (9 atoms): 9 to 11 s each on 4 vCPUs (AMD EPYC), summing to 40 s.", "VASP, LAK relaxation, 4 runs (9 atoms): from 6.3 min (200 k-points, 3 steps) to 14 min (200 k-points, spin-polarised, 7 steps) on 16 vCPUs, summing to 41 min.", "VASP, LAK single point with band energies (9 atoms, 360 k-points, bands at 88 k-points): 4.4 min on 16 vCPUs (Intel Xeon).", "Together these used 35 vCPU-hours."]}}